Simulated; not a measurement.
{"formula": "C12H14N4O4", "space_group": "Fdd2", "property": "orbital make-up of the electronic states", "method": {"name": "r²SCAN+rVV10, with Löwdin's projections of the states", "program": "our DFT code", "known_error": "In our tests on 61 crystals, our DFT code and VASP agreed within 0.05 eV on a centre and 1 point on a share nine times in ten, but another choice of orbitals often changes a share by 10 to 60% of itself, and typically moves a centre by 0.1 eV, or by 0.3 for an early metal's d and 0.7 for a metal's p."}, "notes": ["Our DFT code projects the states on free atoms' orbitals, made orthogonal by Löwdin's method, and our own script averages over energy, so counts and shares are approximate.", "A shell's centre is the mean energy of the middle 80% of its filled states, over all its element's atoms, and its marks are the means around their 10% and 90% points. Its count includes its share of the bonds, so a formally empty shell has one too.", "Energies are from the valence-band top, and states are counted down to −12 eV. A shell may have gaps between its marks, so its centre is a mean and needn't be a level. Weight in a distant band can pull a mark far out, and the centre too.", "The shares of the highest filled and the lowest empty state are means over any states that are degenerate with them. Those within 0.3 eV can differ, since a flatter band nearby can outweigh that state.", "The rest of the states lies in shells that aren't named, such as most elements' outer s, or in no orbital, as between the atoms.", "The remaining notes are on the crystal's structure and ground state.", "In a crystal of molecules, the gap in r²SCAN+rVV10 was typically 35 to 45% narrower than by G₀W₀ in our tests."], "caution": "Some of these results are doubtful; see the notes after them.", "structure": {"cell": {"a": 23.927, "b": 27.971, "c": 3.604}, "sites": [["C", "16b", 0.0015, 0.1921, 0], ["C", "16b", 0.0095, 0.1074, 0.9218], ["C", "16b", 0.0173, 0.4406, 0.4376], ["C", "16b", 0.023, 0.3528, 0.5082], ["C", "16b", 0.0655, 0.1145, 0.831], ["C", "16b", 0.0861, 0.1608, 0.8309], ["H", "16b", 0.0232, 0.2763, 0.5625], ["H", "16b", 0.0524, 0.0238, 0.6921], ["H", "16b", 0.0668, 0.3568, 0.578], ["H", "16b", 0.0931, 0.0853, 0.7599], ["H", "16b", 0.1005, 0.4968, 0.7608], ["H", "16b", 0.1045, 0.2501, 0.8136], ["H", "16b", 0.1293, 0.1675, 0.7586], ["O", "16b", 0.0648, 0.4456, 0.5654], ["O", "16b", 0.1157, 0.0189, 0.4446], ["N", "16b", 0.0124, 0.0223, 0.8039], ["N", "16b", 0.0552, 0.1992, 0.9141]], "relaxed_in": "r²SCAN+rVV10", "starting_structure": "a measured one from the Crystallography Open Database"}, "values": {"filled_shells": {"C 2p": {"electrons_per_atom": 2.7, "centre_eV": -4.77, "lower_mark_eV": -9.7, "upper_mark_eV": -0.8}, "H 1s": {"electrons_per_atom": 0.6, "centre_eV": -5.96, "lower_mark_eV": -9.8, "upper_mark_eV": -2.6}, "O 2p": {"electrons_per_atom": 4.8, "centre_eV": -3.11, "lower_mark_eV": -6.9, "upper_mark_eV": -0.7}, "N 2p": {"electrons_per_atom": 3.6, "centre_eV": -4.56, "lower_mark_eV": -10.3, "upper_mark_eV": -0.3}}, "shares_within_0.3_eV_of_the_valence_band_top_percent": {"N 2p": 55, "O 2p": 29, "C 2p": 13, "H 1s": 1, "the rest": 2}, "shares_within_0.3_eV_of_the_conduction_band_bottom_percent": {"C 2p": 61, "N 2p": 23, "O 2p": 12, "the rest": 4}, "shares_of_the_highest_filled_state_percent": {"N 2p": 55, "C 2p": 24, "O 2p": 19, "H 1s": 1, "the rest": 2}, "shares_of_the_lowest_empty_state_percent": {"C 2p": 61, "N 2p": 24, "O 2p": 11, "H 1s": 1, "the rest": 4}}, "ground_state": {"method": "r²SCAN+rVV10", "program": "our DFT code", "energy_above_hull_meV_per_atom": 210, "magnetic_order": "none"}, "notes_on_the_results": {"notes": ["What a shell has below the lowest energy that is counted, as in the 2s bands of N, O and F, is left out, so its count can be short. That limit may run through a band here, so the marks and centres of N 2p may depend on it."]}, "run_times": {"this_property": ["Our DFT code, r²SCAN+rVV10 single point with density of states (68 atoms, 7×7×7 k-mesh, 16×16×16 k-mesh for the density of states): 10 min on 16 vCPUs (AMD EPYC)."]}}